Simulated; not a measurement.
{"title": "Cl* + H* → HCl(g), at neighbouring atoms of two dimers in one row (Si–Cl and Si–H) on Si(001)-2×1", "sort": "recombinative desorption", "process": "epitaxy on Si from the vapour, or its doping, pretreatment or contamination", "equation": "Cl* + H* → HCl(g)", "surface": "Si(001)-2×1: rows of dimers, eight to a cell. It is clean but for the reacting site. The site is neighbouring atoms of two dimers in one row (Si and Si), of which the first bears Cl and the second H. In the equation, * marks a group on the surface.", "series": [{"series": "recombinative desorption, as the reaction changes (crystal: Si; face: (001)-2×1; cover of the other sites: none; site: neighbouring atoms of two dimers in one row)", "what_changes": "the reaction", "here": "Cl* + H* → HCl(g), at neighbouring atoms of two dimers in one row (Si–Cl and Si–H)"}, {"series": "recombinative desorption, as the site changes (reaction: Cl* + H* → HCl(g); crystal: Si; face: (001)-2×1; cover of the other sites: none)", "what_changes": "the site", "here": "at neighbouring atoms of two dimers in one row (Si–Cl and Si–H)"}, {"series": "recombinative desorption, as the crystal changes (reaction: Cl* + H* → HCl(g); face: (001)-2×1; cover of the other sites: none; site: neighbouring atoms of two dimers in one row)", "what_changes": "the crystal", "here": "Si, at neighbouring atoms of two dimers in one row (Si–Cl and Si–H)"}, {"series": "recombinative desorption, as the crystal changes (reaction: Cl* + H* → HCl(g); face: (001)-2×1; cover of the other sites: none; strain: that of growth on Si; at neighbouring atoms of two dimers in one row (Si–Cl and Si–H))", "what_changes": "the crystal", "here": "Si"}, {"series": "recombinative desorption, as the face changes (reaction: Cl* + H* → HCl(g); crystal: Si; cover of the other sites: none; at neighbouring atoms of two dimers in one row (Si–Cl and Si–H))", "what_changes": "the face", "here": "(001)-2×1"}, {"series": "recombinative desorption, as the cover of the other sites changes (reaction: Cl* + H* → HCl(g); crystal: Si; face: (001)-2×1; at neighbouring atoms of two dimers in one row (Si–Cl and Si–H))", "what_changes": "the cover of the other sites", "here": "none"}, {"series": "recombinative desorption, as the site's atoms change (reaction: Cl* + H* → HCl(g); crystal: Si; face: (001)-2×1; cover of the other sites: none; site: neighbouring atoms of two dimers in one row)", "what_changes": "the site's atoms", "here": "at neighbouring atoms of two dimers in one row (Si–Cl and Si–H)"}, {"series": "recombinative desorption, as the strain changes (reaction: Cl* + H* → HCl(g); crystal: Si; face: (001)-2×1; cover of the other sites: none; at neighbouring atoms of two dimers in one row (Si–Cl and Si–H))", "what_changes": "the strain", "here": "none"}, {"series": "recombinative desorption, as the top layers change (reaction: Cl* + H* → HCl(g); crystal: Si; face: (001)-2×1; cover of the other sites: none; site: neighbouring atoms of two dimers in one row)", "what_changes": "the top layers", "here": "the crystal's own, at neighbouring atoms of two dimers in one row (Si–Cl and Si–H)"}, {"series": "recombinative desorption, as a guest atom changes (reaction: Cl* + H* → HCl(g); crystal: Si; face: (001)-2×1; cover of the other sites: none; at neighbouring atoms of two dimers in one row (Si–Cl and Si–H))", "what_changes": "a guest atom", "here": "none"}], "method": {"slab": "The slab has 7 atomic layers, and was built at the bulk's r²SCAN+rVV10 lattice constants. Its lowest two layers are held, as is the underside's ending of H. The top's reconstruction and cover were chosen, and weren't tested against others. For this record DFT relaxed all but the 64 held atoms of the slab's 146 (Si₁₁₂H₃₃Cl), in a periodic cell of 15.37 by 15.37 Å at 90° (2.36 nm²) that is 22.5 Å high.", "dft": "Plane-wave PAW DFT in our DFT code, with a cutoff of 510 eV (around which the plane waves fade out), the single k-point (0.25, 0.25), Gaussian smearing of 0.02 eV and a dipole correction. Each gas is one molecule in a box, at the same cutoff. Structures were converged on r²SCAN+rVV10's own forces, to 0.03 eV/Å unless a doubt says otherwise, by our optimiser, in which a learned potential only chooses the next point. Each energy is then a single point with a search for lower electronic states, magnetic ones included. The values in HSE06-D3(BJ), rev-vdW-DF2 and RPBE are such single points on r²SCAN+rVV10's structures, and not those methods' own minima or saddles. RPBE has no dispersion term, so can put a state that dispersion binds, as it does a large adsorbed molecule, far too high.", "search": "Paths were searched with the potential PET-MAD (PET-MAD-S 1.6, learned from r²SCAN without spin), with D3(BJ) added. From 1 choice of reacting atoms it relaxed 80 poses with the bonds half made, tried to climb from 1 of them to saddles, and drove the bonds from 10 other starts, and found 10 paths, repeats included. One of the lowest paths was then tried in DFT. A lower path, or another reaction altogether, may exist.", "zero_point_terms": "They are harmonic, from the vibrations of 9 atoms at and around the reacting bonds, with all the others held. Each is for r²SCAN+rVV10's own states, and needn't suit a method whose value is between others."}, "known_errors": ["This sort of step missed our check against measurements. Against 6 measured barriers to the desorption of H₂ from Si, Ge and diamond, and of HCl and HBr from Ge, with zero-point terms added and the lowest of our mechanisms for each, r²SCAN+rVV10 was off by 0.33 eV on average (15% of their mean size), and too high in 4. On the same structures the error was 0.34 eV (15%) in HSE06-D3(BJ), 0.43 eV (19%) in rev-vdW-DF2, 0.49 eV (21%) in RPBE. Of 8 differences over 0.3 eV between those cases, r²SCAN+rVV10 had the right sign in 8, and was off by 0.63 eV (39%) on average. Most of the references rest on desorption peaks with an assumed prefactor, and are uncertain by about 15%. The largest misses, on diamond, are each for one mechanism. ", "In 94 random steps of this kind, a second search with two to four times the tries found a path more than 0.1 eV lower, or one with no barrier, in 6, where barriers averaged 1.0 eV. Six slower ones hadn't ended, and neither search can find a mechanism that wasn't among its routes.", "On our structures, mostly of non-metals, VASP's single points repeated 133 of r²SCAN+rVV10's barriers to 0.008 eV on average (1% of their mean size), and 159 reaction energies to 0.012 eV (1%). A finer k-mesh moved such values by under 0.01 eV on average (under 1%), and by 0.17 eV at most.", "Energies are electronic ones, extrapolated to no smearing, with no zero-point, thermal or entropy terms and no spin–orbit coupling. They hold for this slab and coverage, and the slab's size wasn't varied for this case."], "reacting_bonds": {"site_and_mechanism": "the two groups join and leave", "bonds_to_form": ["Cl146–H145"], "bonds_to_break": ["Si15–H145"], "bonds_free_to_break_or_stay": ["Si11–Cl146"]}, "outcome": "No saddle was found. The atoms were dragged into the product's bonding, and fell out of it when they were let go. So as far as it was followed, the step needs only the rise to the products apart. The rest of the way to the gas wasn't calculated.", "values": [{"quantity": "rise with no saddle", "definition": "The energy of the products apart less that of the surface before the step. r²SCAN+rVV10 found no saddle on the way. The other methods didn't test for one.", "eV": {"r²SCAN+rVV10": 2.8, "HSE06-D3(BJ)": 2.67, "rev-vdW-DF2": 2.35, "RPBE": 2.03}, "agreement": "The slab's 3 methods with dispersion span 0.45 eV, or 16% of r²SCAN+rVV10's value.", "zero_point_term_to_add_eV": {"r²SCAN+rVV10": -0.08}}, {"quantity": "reaction energy", "definition": "The energy of the products apart less that of the surface before the step. It's negative where the step releases energy. The surface after is the lowest of 3 relaxed forms.", "eV": {"r²SCAN+rVV10": 2.8, "HSE06-D3(BJ)": 2.67, "rev-vdW-DF2": 2.35, "RPBE": 2.03}, "agreement": "The slab's 3 methods with dispersion agree on the sign, and span 0.45 eV, or 16% of r²SCAN+rVV10's value. RPBE, without dispersion, has the same sign as r²SCAN+rVV10.", "zero_point_term_to_add_eV": {"r²SCAN+rVV10": -0.08}}], "notes": ["HSE06-D3(BJ)'s values are less sure, since the program warned of the surface before the step and the surface after the step (dispersion reference change)."], "states": {"about": "All of these are r²SCAN+rVV10's, unless a key names another method. An atom's number is its place in the cell, and a bonded neighbour is any atom within about 1.3 times the sum of the covalent radii, which at a saddle can be a mere contact. Energies count from the surface before the step, with any arriving gas far away. Stiff vibrations are the harmonic ones above 1300 cm⁻¹, of the atoms around the reacting bonds alone. Bader's charges are left out where their basins were doubtful, and on a slab with covalent bonds between like atoms, where their signs can mislead. Löwdin's are on another scale, and are too positive by the electrons that their orbitals miss, as their mean shows. Atoms' moments are Hirshfeld's. A slab's gap and edges are those of the whole thin slab at its k-points, surface states and underside included, so they aren't the material's own. Those points omit Γ, so they can overstate even the slab's gap, and serve only to compare states. Where a molecule has no bound empty level, its LUMO is a state of its box. The dipole is the whole cell's, and is positive where its positive end is on top.", "in_order": [{"state": "the surface before the step", "is": "a minimum", "energy_eV": 0.0, "lengths_Å": {"Cl146–H145": 3.89, "Si15–H145": 1.49, "Si11–Cl146": 2.08}, "stiff_vibrations_per_cm": [2172], "bonded_neighbours_Å": {"Si11": "Cl146 2.08, Si23 2.35, Si27 2.36, Si12 2.39", "Si15": "H145 1.49, Si27 2.35, Si31 2.36, Si16 2.40", "H145": "Si15 1.49", "Cl146": "Si11 2.08"}, "loewdin_charges_e": {"Si11": 0.39, "Si15": 0.17, "H145": -0.03, "Cl146": -0.24, "mean of all atoms": 0.04}, "moments_muB": {"cell": 0.0, "Si16": 0.56, "Si12": -0.55}, "gap_eV": {"r²SCAN+rVV10": 0.6, "HSE06-D3(BJ)": 0.96}, "band_edges_from_the_vacuum_eV": {"r²SCAN+rVV10": {"highest_filled": -5.33, "lowest_empty": -4.73}, "HSE06-D3(BJ)": {"highest_filled": -5.49, "lowest_empty": -4.53}}, "dipole_e_Å": -0.35}, {"state": "the path's start", "is": "a minimum", "energy_eV": 0.0, "lengths_Å": {"Cl146–H145": 3.89, "Si15–H145": 1.49, "Si11–Cl146": 2.08}}, {"state": "the path's end", "is": "no minimum, but the point to which the atoms were dragged", "energy_eV": 2.35, "lengths_Å": {"Cl146–H145": 1.61, "Si15–H145": 2.14, "Si11–Cl146": 2.22}}, {"state": "the surface after the step", "is": "a minimum", "bonded_neighbours_Å": {"Si11": "Si27 2.33, Si23 2.33, Si12 2.34", "Si15": "Si16 2.34, Si31 2.39, Si27 2.39"}, "loewdin_charges_e": {"Si11": 0.24, "Si15": -0.12, "mean of all atoms": 0.04}, "gap_eV": {"r²SCAN+rVV10": 0.58, "HSE06-D3(BJ)": 0.96}, "band_edges_from_the_vacuum_eV": {"r²SCAN+rVV10": {"highest_filled": -5.35, "lowest_empty": -4.76}, "HSE06-D3(BJ)": {"highest_filled": -5.51, "lowest_empty": -4.55}}, "dipole_e_Å": -0.33}, {"state": "the leaving gas", "is": "a molecule of HCl", "lengths_Å": {"Cl146–H145": 1.28}, "stiff_vibrations_per_cm": [2975], "bonded_neighbours_Å": {"H145": "Cl146 1.28", "Cl146": "H145 1.28"}, "loewdin_charges_e": {"H145": 0.28, "Cl146": -0.19, "mean of all atoms": 0.05}, "homo_lumo_gap_eV": {"r²SCAN+rVV10": 7.77, "HSE06-D3(BJ)": 8.29}}]}, "structures": {"about": "Positions in Å of the reacting groups and the atoms that hold them, with the vacuum along +z. The slab is periodic in its plane, so two bonded atoms may be printed a cell apart. The minima and saddles are r²SCAN+rVV10's.", "the path's start": "Si11 8.43 7.69 14.96; Si12 10.82 7.66 14.91; Si15 8.36 11.54 14.99; Si16 10.76 11.53 14.94; Si23 7.78 5.78 13.74; Si27 7.78 9.62 13.77; Si31 7.80 13.51 13.81; H145 7.85 11.52 16.39; Cl146 7.64 7.67 16.88", "the surface after the step": "Si11 8.68 7.69 14.54; Si12 10.90 7.69 15.26; Si15 8.32 11.53 15.26; Si16 10.54 11.53 14.53; Si23 7.79 5.66 13.80; Si27 7.79 9.72 13.80; Si31 7.79 13.35 13.80"}, "run_times": ["relaxations with the learned potential PET-MAD and D3(BJ) (146 atoms): 45 s on 8 vCPUs (Intel Xeon).", "r²SCAN+rVV10 relaxation in our DFT code, with the learned potential PET-MAD choosing the steps, 10 runs (144 to 146 atoms): 58 to 358 s each on 16 vCPUs (AMD EPYC).", "r²SCAN+rVV10 single point in our DFT code, with a search for lower electronic states, 12 runs (144 to 146 atoms): 157 to 550 s each on 16 vCPUs (AMD EPYC, Intel Xeon).", "search for the step's paths with the learned potential PET-MAD and D3(BJ) (146 atoms): 596 s on 16 vCPUs (AMD EPYC).", "r²SCAN+rVV10 search for saddles and their ends in our DFT code, with the learned potential PET-MAD choosing the steps (146 atoms): 2,801 s on 16 vCPUs (AMD EPYC).", "r²SCAN+rVV10 relaxation of a molecule in our DFT code, with the learned potential PET-MAD choosing the steps (2 atoms): 14 s on 8 vCPUs (AMD EPYC).", "r²SCAN+rVV10 single point of a molecule in our DFT code, with a search for lower electronic states (2 atoms): 27 s on 8 vCPUs (Intel Xeon).", "rev-vdW-DF2 single point of a molecule in our DFT code, with a search for lower electronic states (2 atoms): 13 s on 8 vCPUs (AMD EPYC).", "RPBE single point of a molecule in our DFT code, with a search for lower electronic states (2 atoms): 8 s on 8 vCPUs (AMD EPYC).", "HSE06-D3(BJ) single point of a molecule in our DFT code, with a search for lower electronic states (2 atoms): 15 s on 8 vCPUs (Intel Xeon).", "rev-vdW-DF2 single point in our DFT code, with a search for lower electronic states, 2 runs (144 to 146 atoms): 90 to 106 s each on 16 vCPUs (AMD EPYC, Intel Xeon).", "RPBE single point in our DFT code, with a search for lower electronic states, 2 runs (144 to 146 atoms): 38 to 98 s each on 16 vCPUs (AMD EPYC).", "HSE06-D3(BJ) single point in our DFT code, with a search for lower electronic states, 2 runs (144 to 146 atoms): 19 to 23 s each on one H200.", "r²SCAN+rVV10 force constants by finite differences in our DFT code, 2 runs (144 to 146 atoms): 425 to 1,636 s each on 16 vCPUs (AMD EPYC).", "r²SCAN+rVV10 force constants by finite differences in our DFT code (2 atoms): 24 s on 8 vCPUs (AMD EPYC)."]}